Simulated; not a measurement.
{"formula": "Bi10O12(SeO4)3", "space_group": "C2", "property": "point defect", "of": {"defect": "O vacancy", "site": ["O", "4c", 0.2235, 0.2758, 0.3129]}, "method": {"name": "DD-RSH-CAM supercell at one k-point, with the atoms held where r²SCAN left them after a search in PBEsol, and corrected for its size", "program": "VASP 6.6.1, with our DFT code for the band gap and the permittivities, and pydefect 0.10.1 for the correction", "known_error": "Seven anion vacancies' levels were 0.2 eV from measured ones on average."}, "notes": ["In our tests on nine oxides of Zn, Cd or main-group metals, DD-RSH-CAM's gap was always wider than the measured one, by 0.7 eV on average. So this gap may be too wide, and levels may lie nearer one edge or both than is given.", "The remaining notes are on the crystal's structure and ground state.", "With spin–orbit coupling a gap in r²SCAN is usually too narrow, so it needn't be nearer the real one than the gap without."], "caution": "Some of these results are doubtful; see the notes after them.", "structure": {"cell": {"a": 23.791, "b": 5.706, "c": 8.502, "beta": 97}, "sites": [["Bi", "4c", 0.0347, 0, 0.3156], ["Bi", "4c", 0.077, 0.4985, 0.5877], ["Bi", "4c", 0.1463, 0.4959, 0.2398], ["Bi", "4c", 0.1933, 0.9236, 0.5443], ["Bi", "4c", 0.2412, 0.4961, 0.8152], ["Se", "2a", 0, 0.4875, 0], ["Se", "4c", 0.1304, 0.9728, 0.9177], ["O", "2b", 0, 0.2064, 0.5], ["O", "2b", 0, 0.7231, 0.5], ["O", "4c", 0.0201, 0.3278, 0.8553], ["O", "4c", 0.0526, 0.6543, 0.079], ["O", "4c", 0.0798, 0.9031, 0.7759], ["O", "4c", 0.1007, 0.274, 0.3942], ["O", "4c", 0.1077, 0.7578, 0.4154], ["O", "4c", 0.1127, 0.0972, 0.0794], ["O", "4c", 0.1686, 0.7366, 0.9735], ["O", "4c", 0.1739, 0.1518, 0.8371], ["O", "4c", 0.1771, 0.5726, 0.6336], ["O", "4c", 0.2207, 0.7593, 0.3395], ["O", "4c", 0.2235, 0.2758, 0.3129]], "relaxed_in": "r²SCAN", "starting_structure": "a guess, made by putting other elements into another crystal's structure, and relaxing or resizing it with learned potentials"}, "values": {"host_band_gap_eV": 4.82, "stable_charges": null, "transition_levels": [{"charges": "+2/0", "above_valence_band_eV": null, "below_conduction_band_eV": null}]}, "ground_state": {"method": "r²SCAN", "program": "our DFT code", "energy_above_hull_meV_per_atom": 0, "magnetic_order": "none"}, "notes_on_the_results": {"notes": ["Charges from +2 to 0 were calculated, in a supercell of 74 atoms whose images lie 10.2 Å apart. There, at one mean-value k-point, away from Γ, VASP relaxed eight defect structures with PBEsol, and then, with r²SCAN, the best at each charge that the defect held. A relaxation stops, often at its first step in the second functional, once it is predicted to gain under 4 meV more in the first or 8 meV in the second, and that gain is counted. One that runs out of steps may have up to 50 meV left. The size correction (after Kumagai and Oba) uses a static permittivity of 20 to 44 by axis. Of three sites it is on the one that is lowest at a charge of +2, by 0.70 and 1.18 eV in PBEsol. Its other charges were started only there, and on another site its levels may differ. Of the 13 sites that O has, only three were calculated.", "VASP then ran DD-RSH-CAM on two of the defect's structures and on the perfect cell, with the atoms held. Those are the states that were stable in r²SCAN or might become so, and the hybrid hasn't tested any other charge. The valence-band top is the perfect cell's highest level, moved by r²SCAN's step from its k-point to the true top, and the gap of 4.8 eV is DD-RSH-CAM's by our DFT code. These values leave out spin–orbit coupling, which narrows the ground state's gap by 0.28 eV. DD-RSH-CAM's share of exact exchange falls from 100% at short range to 21% at long range, which is the inverse of the crystal's electronic permittivity, and is half way between at 0.4 Å.", "As the Fermi level rises through the gap, the defect's charge seems to go from +2 to 0. (+2/0) isn't settled: at a charge of +1, the search for a trapped electron found only one that has at most a quarter of its orbital on any one atom, and whose depth this method can't give. Such a carrier can still be a small polaron that one atom shares with its neighbours. By r²SCAN or r²SCAN+rVV10, with the self-interaction taken out, most that we examined had over two thirds of their orbital on seven atoms. Whatever that state's energy, the charges +2 and 0 cross 3.36 eV above the valence-band top and 1.46 eV below the conduction-band bottom. The charge of 0 may not be stable at all, since the state at a charge of +1 may lie lower. No negative state was found to be stable in the gap.", "Counting from the valence-band top, the study from r²SCAN's energies, in HSE06's gap of 3.9 eV, has (+2/0) unsettled at 2.64 eV. Not all of that study's levels are settled.", "At a charge of +2, its 3 nearest Bi (at first 2.16 to 2.35 Å away) move about 0.3 Å outwards, and its nearest O (at first 2.62 Å away) moves about 0.35 Å inwards. At a charge of 0, its 3 nearest Bi (at first 2.16 to 2.35 Å away) move by up to 0.4 Å outwards and 0.3 Å inwards, and its nearest O (at first 2.62 Å away) moves about 0.2 Å inwards.", "No run was made at a negative charge, since the search stops where PBEsol shows no level of the defect's own for more electrons, so such a state isn't ruled out.", "The remaining notes are on the crystal's structure and ground state.", "The ground state's band edges weren't searched for again with spin–orbit coupling, so its gap with that may be too wide.", "Without spin–orbit coupling, a wide gap in r²SCAN of an oxide of Bi is typically within about 10% of the measured edge of absorption."]}, "run_times": {"this_property": ["Our DFT code, r²SCAN DFPT permittivity and Born charges with their ground state (37 atoms, 25 k-points, further k-points of its own for the field's response): 78 s on 16 vCPUs (Intel Xeon).", "Our DFT code, RPA@r²SCAN dielectric matrix at one q-point with its ground state (37 atoms, 3 k-points, 2,390 empty bands, 100 eV screening cutoff): 7.1 min on 16 vCPUs (Intel Xeon).", "Our DFT code, DD-RSH-CAM single point (37 atoms, 15 k-points): 5.3 min on 16 vCPUs (Intel Xeon).", "Our DFT code, DD-RSH-CAM's screened stand-in single point with band energies (37 atoms, 15 k-points, bands at 6 k-points): 13 min on 16 vCPUs (Intel Xeon).", "Our DFT code, r²SCAN single point, 2 runs (37 atoms): 15 s (25 k-points) and 37 s (80 k-points) on 16 vCPUs (AMD EPYC).", "Our DFT code, HSE06 single point with band energies (37 atoms, 15 k-points, bands at 6 k-points): 19 min on 16 vCPUs (Intel Xeon).", "Our DFT code, r²SCAN single point with band energies (37 atoms, 36 k-points, bands at 4 k-points): 30 s on 16 vCPUs (Intel Xeon).", "Our DFT code, r²SCAN DFPT Γ-point phonons, permittivity and Born charges with their ground state (37 atoms, 25 k-points, further k-points of its own for the field's response): 4.6 min on 16 vCPUs (AMD EPYC).", "Our DFT code, r²SCAN DFPT Γ-point phonons with their ground state (37 atoms, 80 k-points): 14 min on 16 vCPUs (AMD EPYC).", "pydefect, finite-size charge corrections, 16 runs: 2 to 5 s each on 4 vCPUs, summing to 47 s.", "Its runs, timed or not, include those on the perfect crystal, and the semilocal search for the defect's structures."]}}